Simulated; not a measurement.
{"formula": "ScNiGe2", "space_group": "Immm", "property": "Bader charges", "method": {"name": "r²SCAN, with Bader's analysis of the density", "program": "our DFT code", "known_error": "In our tests on over 100 crystals, our DFT code's and VASP's mean charges of an element differed by 0.01 e in the median, and by about 0.3 e at most, in perchlorates, where our DFT code's match a calculation with all the electrons."}, "notes": ["Sites are numbered by element in the order of the structure's list, and are given only where an element's atoms differ by 0.05 e or more.", "A Bader charge is not an oxidation state: in a salt it's usually smaller, and in an alloy it also counts how the atoms share the space.", "Our own script averages the atoms' charges, and gives any maximum of the density on a bond between two like atoms of a non-metal or metalloid to those atoms.", "Electrons between the atoms, as in an electride, count as an atom's unless the density has a maximum there."], "values": {"mean_charges_e": {"Sc": 1.57, "Ni": -0.63, "Ge": -0.47}, "charges_of_unlike_sites_e": {"Sc1": 1.61, "Sc2": 1.54, "Ge1": -0.35, "Ge2": -0.95, "Ge3": -0.29}, "mean_basin_volumes_Å3": {"Sc": 11.6, "Ni": 14.5, "Ge": 19.2}}, "structure": {"cell": {"a": 4, "b": 8.276, "c": 15.557}, "sites": [["Sc", "4g", 0, 0.2342, 0], ["Sc", "4i", 0, 0, 0.2019], ["Ni", "8l", 0, 0.2508, 0.3534], ["Ge", "4i", 0, 0, 0.4215], ["Ge", "4j", 0.5, 0, 0.0772], ["Ge", "8l", 0, 0.3413, 0.2]], "relaxed_in": "r²SCAN", "starting_structure": "a calculated one, made by putting other elements into a structure from the Materials Project or the Crystallography Open Database and relaxing it with the learned potential PET-OMat"}, "ground_state": {"method": "r²SCAN", "program": "our DFT code", "energy_above_hull_meV_per_atom": 17, "magnetic_order": "none"}, "run_times": {"this_property": ["Our DFT code, r²SCAN single point with Bader charges (16 atoms, 384 k-points): 22 s on 16 vCPUs (AMD EPYC)."]}}